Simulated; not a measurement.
{"formula": "Ca2LaBiO6", "space_group": "R-3", "property": "effective masses", "method": {"name": "r²SCAN without spin–orbit coupling or phonons, as the bare bands' conductivity masses, averaged over each edge's carriers at 300 K", "program": "The DFT code and BoltzTraP2 26.3.1", "known_error": "We have no test on bands as narrow as its holes', whose masses depend strongly on the functional, and whose real carriers often hop as small polarons, while in our tests the electrons' masses of 12 semiconductors were 8% off HSE06's."}, "notes": ["A carrier's mass is the harmonic mean over directions.", "The distance to the next band is the least at one k-point, among the states within 0.1 eV of the edge.", "Spin–orbit coupling on its heavy atoms can change the masses markedly.", "Coordinates of k are in the reciprocal axes of the conventional cell.", "The remaining notes are on the crystal's structure and ground state.", "The gap in r²SCAN is typically 20 to 30% too narrow, by our tests."], "caution": "Some of these results are doubtful; see the notes after them.", "values": {"electron_mass_mₑ": 1.0, "electron_masses_by_direction_mₑ": {"in the ab plane": 1.1, "along c": 0.98}, "electron_density_of_states_mass_mₑ": 2.3, "effective_density_of_conduction_states_at_300_K_per_cm3": 8.8e+19, "conduction_bottom_at": "zone-boundary point k = (0, 0.5, 1)", "distance_to_the_next_conduction_band_eV": 2.41, "hole_mass_mₑ": 4.5, "hole_masses_by_direction_mₑ": {"in the ab plane": 4.5, "along c": 4.5}, "hole_density_of_states_mass_mₑ": 13, "effective_density_of_valence_states_at_300_K_per_cm3": 1.1e+21, "valence_top_at": "zone-boundary point k = (0.5, 0, 0.5)", "distance_to_the_next_valence_band_eV": 0.0}, "structure": {"cell": {"a": 6.012, "c": 14.76}, "sites": [["Ca", "6c", 0, 0, 0.2837], ["La", "3a", 0, 0, 0], ["Bi", "3b", 0, 0, 0.5], ["O", "18f", 0.0223, 0.2892, 0.5874]], "relaxed_in": "r²SCAN", "starting_structure": "a calculated one from the Alexandria database"}, "ground_state": {"method": "r²SCAN", "program": "dft", "energy_above_hull_meV_per_atom": 71, "magnetic_order": "none"}, "notes_on_the_results": {"notes": ["HSE06 puts the conduction bottom at Γ, so the electrons' masses may differ from these.", "The remaining notes are on the crystal's structure and ground state.", "The crystal lies 71 meV per atom above another structure of this formula, one from our own calculations in space group P2_1."]}, "run_times": {"this_property": ["r²SCAN single point with band energies (10 atoms, 4×4×4 k-mesh, bands at 60 k-points): 11 s on 4 vCPUs (AMD EPYC).", "r²SCAN single point with band energies, 4 runs (10 atoms, 4×4×4 k-mesh): from 6 s (bands at 299 k-points) to 10 s (bands at 320 k-points) on 16 vCPUs (AMD EPYC), summing to 32 s.", "BoltzTraP2, band interpolation and Boltzmann transport (10 atoms, 6 bands, 586 irreducible k-points): 10 s on 4 vCPUs (AMD EPYC).", "Together these used 9.9 vCPU-minutes."]}}